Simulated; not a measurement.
{"formula": "K2CdBr3Cl", "space_group": "Immm", "property": "spin–orbit splittings at the band edges", "method": {"name": "r²SCAN with spin–orbit coupling", "program": "dft", "known_error": "In our tests on 11 semiconductors with no atom heavier than tellurium, r²SCAN's split-off energies were typically 5% under the measured ones (in Carrier and Wei, arXiv:cond-mat/0403409), while its gaps are usually too narrow, and its spin splittings have had only one test against measurement (Sakano et al., arXiv:1205.3005)."}, "notes": ["The bands, and so the gap, were made self-consistent with spin–orbit coupling, with no atom moved.", "The crystal has an inversion, which with time reversal keeps every level twofold, so no band's spins are split.", "Coordinates of k are in the reciprocal axes of the conventional cell.", "The remaining notes are on the crystal's structure and ground state.", "The gap of a halide in r²SCAN+rVV10 is typically 25 to 35% too narrow, by our tests."], "values": {"r²SCAN_gap_without_the_coupling_eV": 3.24, "r²SCAN_gap_with_the_coupling_eV": 3.19, "valence_top_at": "zone-boundary point k = (0.5, 0.5, 0)", "conduction_bottom_at": "Γ", "valence_spin_splitting_meV": 0, "valence_spin_splitting_coefficient_α_eV_Å": 0, "conduction_spin_splitting_meV": 0, "conduction_spin_splitting_coefficient_α_eV_Å": 0}, "structure": {"cell": {"a": 5.177, "b": 5.404, "c": 16.321}, "sites": [["K", "4i", 0, 0, 0.364], ["Cd", "2a", 0, 0, 0], ["Br", "2d", 0.5, 0, 0.5], ["Br", "4i", 0, 0, 0.1674], ["Cl", "2b", 0, 0.5, 0.5]], "relaxed_in": "r²SCAN+rVV10", "starting_structure": "a calculated one from the Alexandria database"}, "ground_state": {"method": "r²SCAN+rVV10", "program": "dft", "energy_above_hull_meV_per_atom": 48, "magnetic_order": "none"}, "notes_on_the_results": {"notes": ["Without the coupling, neither edge is a threefold level that lies clear of the other bands, so no split-off energy is given."]}, "run_times": {"this_property": ["r²SCAN single point, 2 runs (7 atoms): 7 s (36 k-points) and 16 s (200 k-points) on 4 vCPUs (Intel Xeon).", "r²SCAN single point with band energies, 3 runs (7 atoms, 36 k-points): from 9 s (bands at 15 k-points) to 21 s (bands at 63 k-points) on 4 vCPUs (Intel Xeon), summing to 44 s.", "r²SCAN+SOC single point with band energies (7 atoms, 36 k-points, with a search for the band edges over many further k-points): 14 s on 16 vCPUs (Intel Xeon).", "Together these used 8.2 vCPU-minutes."]}}